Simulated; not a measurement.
{"formula": "Mg3WN4", "space_group": "Pmn2_1", "property": "point defect", "of": {"defect": "Co on Mg's site", "site": ["Mg", "4b", 0.2477, 0.3312, 0.4994]}, "method": {"name": "DD-RSH-CAM supercell at one k-point, with the atoms held where r²SCAN left them after a search in PBEsol, and corrected for its size", "program": "VASP 6.6.1, with our DFT code for the band gap and the permittivities, and pydefect 0.10.1 for the correction", "known_error": "Only four levels of V to Ni in semiconductors were checked, which were 0.5 eV from measured ones on average and up to 1.2."}, "notes": ["Where Co has a partly filled d or f shell, its levels are less sure, since its structures and spins come from semilocal functionals, and a hybrid too can misplace such a shell.", "Only the nearest neighbours are listed, so longer bonds may be left out.", "The remaining notes are on the crystal's structure and ground state.", "The gap in r²SCAN is typically 20 to 30% too narrow, by our tests."], "caution": "Some of these results are doubtful; see the notes after them.", "values": {"host_band_gap_eV": 5.57, "stable_charges": [1, 0, -1], "transition_levels": [{"charges": "+1/0", "above_valence_band_eV": 1.23, "below_conduction_band_eV": 4.34}, {"charges": "0/-1", "above_valence_band_eV": 5.28, "below_conduction_band_eV": 0.29}]}, "structure": {"cell": {"a": 6.734, "b": 5.821, "c": 5.243}, "sites": [["Mg", "2a", 0, 0.1622, 0], ["Mg", "4b", 0.2477, 0.3312, 0.4994], ["W", "2a", 0, 0.8295, 0.4911], ["N", "2a", 0, 0.1361, 0.5978], ["N", "2a", 0, 0.8271, 0.1378], ["N", "4b", 0.2308, 0.6772, 0.5986]], "relaxed_in": "r²SCAN", "starting_structure": "a calculated one from the Open Quantum Materials Database"}, "ground_state": {"method": "r²SCAN", "program": "our DFT code", "energy_above_hull_meV_per_atom": 0, "magnetic_order": "none"}, "notes_on_the_results": {"notes": ["Charges from +3 to −3 were calculated, in a supercell of 64 atoms whose images lie 10.3 Å apart. There, at one mean-value k-point, away from Γ, VASP relaxed 37 defect structures with PBEsol, and then, with r²SCAN, the best at each charge that the defect held. A relaxation stops, often at its first step in the second functional, once it is predicted to gain under 4 meV more in the first or 8 meV in the second, and that gain is counted. One that runs out of steps may have up to 50 meV left. The size correction (after Kumagai and Oba) uses a static permittivity of 8.0 to 9.9 by axis. Of two sites it is on the one that is lowest at a charge of +1, by 0.06 eV in PBEsol. Its other charges were started only there, and on another site its levels may differ.", "VASP then ran DD-RSH-CAM on seven of the defect's structures and on the perfect cell, with the atoms held. Those are the states that were stable in r²SCAN or might become so, with any other spin that lay lowest in PBEsol but that neither of the two could hold, and the hybrid hasn't tested any other charge. The valence-band top is the perfect cell's highest level, moved by r²SCAN's step from its k-point to the true top, and the gap of 5.6 eV is DD-RSH-CAM's by our DFT code. These values leave out spin–orbit coupling, which narrows the ground state's gap by 0.06 eV. DD-RSH-CAM's share of exact exchange falls from 100% at short range to 22% at long range, which is the inverse of the crystal's electronic permittivity, and is half way between at 0.4 Å. Where a band edge is made of d levels whose shell isn't full, DD-RSH-CAM's gap can be far too wide: by 1 to 3 eV in the monoxides from MnO to NiO (Liu et al., 2020, J. Phys.: Condens. Matter 32, 015502). In our tests it is 0.7 eV too wide in TiO₂, whose shell is empty, and in LiCoO₂, whose cobalt has no moment, it is 6.5 eV where HSE06 gives 4.2.", "As the Fermi level rises through the gap, the defect's charge goes from +1 to 0, then −1. (+1/0) lies 1.23 eV above the valence-band top and 4.34 eV below the conduction-band bottom. (0/−1) lies 5.28 eV above the valence-band top and 0.29 eV below the conduction-band bottom.", "Counting from the valence-band top, the study from r²SCAN's energies, in HSE06's gap of 4.8 eV, has (+2/+1) at 0.39 eV; (+1/0) at 1.42 eV; (0/−1) at 3.67 eV; (−1/−2) at 4.78 eV. That puts (+2/+1) 4.44 eV, (+1/0) 3.40 eV, (0/−1) 1.16 eV and (−1/−2) 0.05 eV below HSE06's conduction-band bottom.", "At a charge of +1, with four unpaired electrons and 86% of the atoms' spin on one Co, it has 4 N at 1.96 Å, where Mg had 4 N at 2.06 to 2.11 Å. At a charge of 0, with three unpaired electrons and 95% of the atoms' spin on one Co, it has 4 N at 2.03 Å, where Mg had 4 N at 2.06 to 2.11 Å. At a charge of −1, with two unpaired electrons and 81% of the atoms' spin on one Co, it has 4 N at 2.03 to 2.11 Å, where Mg had 4 N at 2.06 to 2.11 Å.", "At a charge of +2, DD-RSH-CAM leaves a force of 1.0 eV/Å, net of any in the perfect cell, on an atom of a localised state that misses being stable by 0.40 eV, so that state might gain up to some tenths of an eV by relaxing."]}, "run_times": {"this_property": ["Our DFT code, r²SCAN DFPT permittivity and Born charges with their ground state (16 atoms, 48 k-points, further k-points of its own for the field's response): 14 s on 4 vCPUs (AMD EPYC 9R45).", "Our DFT code, RPA@r²SCAN dielectric matrix at one q-point with its ground state (16 atoms, 2 k-points, 857 empty bands, 150 eV screening cutoff): 13 s on 16 vCPUs (Intel Xeon).", "Our DFT code, DD-RSH-CAM single point (16 atoms, 36 k-points): 46 s on 16 vCPUs (AMD EPYC).", "Our DFT code, DD-RSH-CAM's screened stand-in single point with band energies (16 atoms, 36 k-points, bands at 8 k-points): 77 s on 16 vCPUs (AMD EPYC).", "Our DFT code, r²SCAN single point (16 atoms, 48 k-points): 9 s on 4 vCPUs (Intel Xeon 6975P-C).", "Our DFT code, HSE06 single point with band energies (16 atoms, 36 k-points, bands at 8 k-points): 68 s on 16 vCPUs (AMD EPYC).", "Our DFT code, r²SCAN single point with band energies (16 atoms, 108 k-points, bands at 4 k-points): 16 s on 4 vCPUs (Intel Xeon 6975P-C).", "Our DFT code, r²SCAN DFPT Γ-point phonons, permittivity and Born charges with their ground state (16 atoms, 48 k-points, further k-points of its own for the field's response): 95 s on 4 vCPUs (Intel Xeon Platinum 8488C).", "pydefect, finite-size charge corrections, 47 runs: 1 to 4 s each on 4 vCPUs, summing to 2.1 min.", "Its runs, timed or not, include those on the perfect crystal, and the semilocal search for the defect's structures."]}}